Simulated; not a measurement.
{"formula": "RuSe2", "space_group": "Pa-3", "property": "surface energy and band edges", "of": {"face": "(1 1 0)", "termination": "Se, with Ru2Se2 at 1.10 Å beneath it as cut"}, "method": {"name": "r²SCAN on a slab, with HSE06 for the band edges that are marked so", "program": "dft", "known_error": "In our tests on ten faces, ionisation energies were on average 0.4 eV off in HSE06 and 0.8 in r²SCAN, and up to 1.1 and 1.7 too low (MgO), and seven faces' affinities 0.3 and 0.4 eV off on average, and up to 0.9 and 1.2; the surface energy is untested."}, "notes": ["The band edges are the crystal's own, and leave out the face's states in the gap.", "The cut isn't flat, but goes round some atoms.", "The cut breaks 11.9 Ru–Se (2.49 Å) and 4.0 Se–Se (2.48 Å) bonds per nm², for the two new faces together.", "The slab is bare and stoichiometric. A learned potential (PET-OMat) chose its cut and starting positions, from which r²SCAN relaxed it, with its middle held. A reconstruction may have been missed."], "values": {"surface_energy_J_per_m2": 1.36, "ionisation_energy_eV": 5.4, "electron_affinity_eV": 4.9, "ionisation_energy_hse06_eV": 5.82, "electron_affinity_hse06_eV": 4.56, "gap_at_face_eV": 0.19, "filled_surface_states_above_valence_top_eV": 0.32, "tensile_surface_stress_averaged_over_directions_N_per_m": 0.3, "outer_atoms_move_out_from_slab_middle_A": {"Se": -0.12}}, "structure": {"cell": {"a": 5.971}, "sites": [["Ru", "4a", 0, 0, 0], ["Se", "8c", 0.3803, 0.3803, 0.3803]], "relaxed_in": "r²SCAN", "starting_structure": "a measured one from the Crystallography Open Database", "slab": {"atoms": 60, "thickness_A": 21.1, "surface_cell": {"a": 5.97, "b": 8.44, "gamma": 90.0}}}, "ground_state": {"method": "r²SCAN", "program": "dft", "energy_above_hull_meV_per_atom": 0, "magnetic_order": "none"}, "notes_on_the_results": {"notes": ["The band edges in HSE06 rest on its gap for the crystal, of 1.26 eV. In our tests on eight semiconductors of Ru or Ir, HSE06's gaps were 0.3 eV wider than measured on average, and r²SCAN's were the nearer in six.", "The remaining notes are on the crystal's structure and ground state.", "At its size, the gap in r²SCAN is typically 20 to 40% too narrow, by our tests, and can be under half the real one."]}, "run_times": {"this_property": ["The learned potential PET-OMat, first guess at the structure, which DFT may not use (12 atoms): 10 s on 4 vCPUs (AMD EPYC).", "The learned potential PET-OMat, screening and relaxations of candidate slabs, 3 runs (at most 128 atoms): from 61 s (1 face) to 2.1 min (8 faces) on 16 vCPUs, summing to 4.3 min.", "r²SCAN relaxation in a fixed cell (24 atoms, 16 k-points, cell with vacuum, 5 steps): 77 s on 4 vCPUs (Intel Xeon Platinum 8488C).", "r²SCAN relaxation in a fixed cell (36 atoms, 16 k-points, cell with vacuum, 4 steps): 93 s on 16 vCPUs (Intel Xeon).", "r²SCAN single point, 3 runs: from 10 s (12 atoms, 150 k-points) to 72 s (24 atoms, 25 k-points, cell with vacuum) on 4 vCPUs (Intel Xeon 6975P-C), summing to 98 s.", "r²SCAN single point (36 atoms, 25 k-points, cell with vacuum): 35 s on 16 vCPUs (Intel Xeon).", "r²SCAN single point with band energies (36 atoms, 25 k-points, bands at 28 k-points, cell with vacuum): 5 s on one H100 GPU.", "r²SCAN single point with band energies (12 atoms, 5×5×5 k-mesh, bands at 1 k-point): 10 s on 4 vCPUs (Intel Xeon 6975P-C).", "HSE06 single point (12 atoms, 5×5×5 k-mesh): 20 s on 16 vCPUs (AMD EPYC).", "r²SCAN single point, 4 runs: from 14 s (24 atoms, 9 k-points, cell with vacuum) to 73 s (12 atoms, 931 k-points) on 4 vCPUs (AMD EPYC), summing to 2.4 min.", "r²SCAN single point, 4 runs (cell with vacuum): from 26 s (36 atoms, 49 k-points) to 64 s (60 atoms, 20 k-points) on 16 vCPUs (AMD EPYC), summing to 2.8 min.", "HSE06 single point, 3 runs (cell with vacuum): from 51 s (24 atoms, 9 k-points) to 2.5 min (36 atoms, 6 k-points) on 16 vCPUs, summing to 5.4 min.", "r²SCAN relaxation in a fixed cell, 5 runs (cell with vacuum): from 24 s (36 atoms, 9 k-points, 9 steps) to 98 s (60 atoms, 25 k-points, 11 steps) on 16 vCPUs (AMD EPYC), summing to 4.4 min.", "r²SCAN single point with band energies, 2 runs (60 atoms, cell with vacuum): 67 s (49 k-points, bands at 8 k-points) and 3.1 min (20 k-points, bands at 22 k-points) on 16 vCPUs (AMD EPYC).", "Together these used 6.7 vCPU-hours and 5 s of an H100.", "These runs were for 3 cuts of its faces together."]}}